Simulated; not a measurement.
{"formula": "In11S16", "space_group": "P-4m2", "property": "Bader charges", "method": {"name": "r²SCAN, with Bader's analysis of the density", "program": "our DFT code", "known_error": "In our tests on over 100 crystals, our DFT code's and VASP's mean charges of an element differed by 0.01 e in the median, and by about 0.3 e at most, in perchlorates, where our DFT code's match a calculation with all the electrons."}, "notes": ["Sites are numbered by element in the order of the structure's list, and are given only where an element's atoms differ by 0.05 e or more.", "A Bader charge is not an oxidation state: in a salt it's usually smaller, and in an alloy it also counts how the atoms share the space.", "Our own script averages the atoms' charges, and gives any maximum of the density on a bond between two like atoms of a non-metal or metalloid to those atoms.", "Electrons between the atoms, as in an electride, count as an atom's unless the density has a maximum there."], "structure": {"cell": {"a": 7.713, "c": 10.911}, "sites": [["In", "1a", 0, 0, 0], ["In", "2g", 0, 0.5, 0.2553], ["In", "4j", 0.2677, 0, 0.3772], ["In", "4k", 0.2529, 0.5, 0.8664], ["S", "4j", 0.2258, 0, 0.6183], ["S", "4j", 0.2638, 0, 0.1297], ["S", "4k", 0.2384, 0.5, 0.6347], ["S", "4k", 0.2634, 0.5, 0.1121]], "relaxed_in": "r²SCAN", "starting_structure": "a calculated one from the Materials Project"}, "values": {"mean_charges_e": {"In": 1.4, "S": -0.96}, "charges_of_unlike_sites_e": {"In1": 1.36, "In2": 1.27, "In3": 1.43, "In4": 1.43, "S1": -0.96, "S2": -1.0, "S3": -0.9, "S4": -0.97}, "mean_basin_volumes_Å3": {"In": 16.9, "S": 28.9}}, "ground_state": {"method": "r²SCAN", "program": "our DFT code", "energy_above_hull_meV_per_atom": 18, "magnetic_order": "none"}, "notes_on_the_results": {"notes": ["The remaining notes are on the crystal's structure and ground state.", "The ground state's Fermi level lies about 1.3 eV above a gap of about 0.8 eV, with 1 electron between them for every 27 atoms."]}, "run_times": {"this_property": ["Our DFT code, r²SCAN single point with Bader charges (27 atoms, 150 k-points): 35 s on 16 vCPUs (AMD EPYC)."]}}